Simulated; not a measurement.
{"film": "amorphous sp²-bonded BN", "guest": "Mn", "charge": "+1", "method": "Plane-wave PAW DFT in our DFT code, at Γ, in fixed periodic cells with one added atom of the guest. Many starts were proposed by a learned potential, and r²SCAN found every structure here, with a cutoff of 330 eV, coarse grids and a held total spin. Energies are single points at those structures, with a free spin and the program's search for lower electronic states, in r²SCAN, r²SCAN+rVV10 and PBEsol at 570 eV, and in HSE06 and DD-PBE0 at 510 eV. (The cutoffs are smooth, and the program's warnings quote their upper ends, 10% higher.) Another method may prefer another site, spin or path than r²SCAN's. DD-PBE0 is PBE0 with 1/ε∞ of exact exchange, here 0.27. A full shell with a wide gap was tested for a magnetic state only in r²SCAN. There is no spin–orbit coupling, and no thermal or zero-point term. A cell's highest filled and lowest empty Kohn–Sham levels are given where they lie at the guest, shifted for its images, which can put them outside the gap.", "cells": "The film is modelled by 5 periodic cells, with no surface, which were chosen from 12 for a low energy and a wide gap. Each was built from chosen groups, with no dangling bond, by Wooten, Winer and Weaire's bond switching on our own rough springs, at a chosen 2.1 g/cm³, so its chemistry is assumed, and a deposited film has more defects. The learned potential PET-MAD-S 1.6 then relaxed each, with or without a brief anneal, and kept whichever of 20 or more local disturbances lowered it, and r²SCAN+rVV10 relaxed it to zero stress. This record uses 3 of them.", "check_against_measurements": "This film and charge haven't been checked. In the method's main check, which it missed, singly charged ions' barriers in SiO₂ and As₂Se₃ were about a quarter too low. Six looser comparisons were from 56% too low to 31% too high, and four disputed or doubtful measurements were missed by factors of 2 to 9.", "known_errors": "Cells' barriers scatter by a median 21% of their mean. A missed chain leaves a barrier too high, and a missed site too low. Searched twice as hard from another seed, 11 barriers under 2.8 eV moved by a mean of 7% (37% at worst). Higher ones are usually too high: 11 moved by a mean of 12% (39% at worst), mostly downwards. The RPA, at r²SCAN's structures, differed from 113 full shells' barriers by a mean of 4%, and VASP's r²SCAN from 14 barriers by 1%. In cells four times as large, 9 barriers at charge +1 moved by a mean of 1.4%, and 3 other saddles weren't found again. Real films have rarer and deeper traps, and other defects, than a few small cells do.", "film_alone": {"atoms_in_a_cell": {"B": 66, "N": 66}, "density_g_per_cm3": 2.14, "r²SCAN_permittivity_at_Γ_as_a_median_of_three_cells": {"static": 5.74, "optical": 3.69}, "gap_at_Γ_eV": {"r²SCAN": 2.53, "r²SCAN+rVV10": 2.5, "PBEsol": 1.99, "HSE06": 3.39, "DD-PBE0": 4.33}, "flaws_summed_over_these_cells": {"B with 4 bonds": 2}}, "definitions": "A cell's barrier is the highest top on the lowest chain of hops found that takes the guest from its lowest site to a site at least 10 Å away, and counts from the lowest site. The search, in r²SCAN, pulled the guest from the low sites in many directions, ran elastic bands between some of them, converged the saddles that mattered, and relaxed to both sides of each. The other methods were run only at the first site and r²SCAN's one or two highest tops, so they can miss their own highest. It's that atom's own barrier, with no field and no other defect. The charge is the whole cell's, and the barrier has no correction for its images. The film's strain energy is that of its atoms as they stand, with the guest taken away, over the untouched film. Its lasting change compares the last site with the first, each emptied and relaxed. Two of the film's atoms count as bonded up to 0.33 Å over their covalent radii's sum, unless both are Si, Ge, B or P and they share two or more N, O or C neighbours. A bond is listed as broken or made only if their distance also changes by over 0.5 Å, and a metal's contacts with metals, Si or Ge aren't listed.", "this_charge's_mean_energy_over_the_stablest_at_mid-gap_eV": {"r²SCAN": 0.43, "HSE06": 0.29}, "methods_spread_percent_of_r²SCAN's": 12, "methods_agree_on_the_cells'_order": false, "rates": {"about": "log₁₀ of the rate a second of such a move, from each method's mean barrier, with an assumed prefactor of 10¹³ a second, no field, and the film and the charge unchanged. An error of 0.2 eV is 1.5 powers of ten at 400 °C.", "100 °C": {"r²SCAN": -14.6, "r²SCAN+rVV10": -14.7, "PBEsol": -13.2, "HSE06": -16.0, "DD-PBE0": -16.4, "r²SCAN's_slowest_and_fastest_cells": [-16.3, -11.7]}, "400 °C": {"r²SCAN": -2.3, "r²SCAN+rVV10": -2.3, "PBEsol": -1.5, "HSE06": -3.1, "DD-PBE0": -3.3, "r²SCAN's_slowest_and_fastest_cells": [-3.3, -0.7]}}, "by_cell": {"cell 1": {"search": "3 paths that a learned potential proposed, 150 pulls and 15 bands met 95 sites and 18 converged saddles, in 10,826 force calls, of which the last 4,388 gained little or nothing.", "r²SCAN": {"lowest_site": {"film's_bonds_changed": {"broken": {"B–N": 2}, "made": {"B–N": 2}}, "neighbours_Å": "N 1.96, N 2.15, B 2.37, N 2.38, N 2.40", "guest's_Bader_charge_e": 1.16, "cell's_moment_μB": 4.0, "guest's_Hirshfeld_moment_μB": 3.96, "highest_filled_level": {"over_the_film's_valence_edge_eV": 0.01, "share_on_the_guest": 0.3}, "film's_strain_energy_eV": 0.69}, "highest_top": {"distance_from_the_lowest_site_Å": 2.1, "film's_bonds_changed_since_then": "none", "neighbours_Å": "N 2.06, B 2.17, N 2.21", "guest's_Bader_charge_e": 1.09, "cell's_moment_μB": 4.0, "guest's_Hirshfeld_moment_μB": 4.04, "highest_filled_level": {"over_the_film's_valence_edge_eV": -0.25, "share_on_the_guest": 0.35}, "lowest_empty_level": {"over_the_film's_valence_edge_eV": 1.02, "share_on_the_guest": 0.3}, "film's_strain_energy_eV": 0.17}, "hops": [{"top_eV": 2.17, "neighbours_at_the_top_Å": "N 2.06, B 2.17, N 2.21", "next_site_eV": 1.44, "neighbours_there_Å": "N 2.19, N 2.26, B 2.40, N 2.48, N 2.63, B 2.70", "guest_moves_Å": 5.4, "film's_largest_move_Å": 0.4, "lesser_sites_passed": 1}, {"top_eV": 1.99, "neighbours_at_the_top_Å": "N 2.08, B 2.10, N 2.21, N 2.24, B 2.34", "next_site_eV": 0.86, "neighbours_there_Å": "N 2.06, B 2.10, N 2.12, N 2.24, N 2.46, N 2.52, B 2.58", "guest_moves_Å": 4.6, "film's_largest_move_Å": 0.4, "lesser_sites_passed": 2}, {"top_eV": 1.09, "neighbours_at_the_top_Å": "N 1.97, N 2.10, B 2.12, B 2.34", "next_site_eV": 1.04, "neighbours_there_Å": "N 1.98, N 2.09, B 2.19, N 2.37", "guest_moves_Å": 1.5, "film's_largest_move_Å": 0.2}], "film's_bonds_changed_at_the_end": "none", "lasting_change_in_the_film_eV": 0.0}}, "cell 2": {"search": "337 pulls and 12 bands met 72 sites and 14 converged saddles, in 13,918 force calls, of which the last 3,893 gained little or nothing. It had gone on from a lower site that was found after it first ended.", "r²SCAN": {"lowest_site": {"film's_bonds_changed": {"broken": {"B–N": 3}, "made": {"B–N": 4}}, "neighbours_Å": "N 2.16, N 2.19, N 2.29, N 2.35", "guest's_Bader_charge_e": 1.38, "cell's_moment_μB": 4.0, "guest's_Hirshfeld_moment_μB": 4.53, "film's_strain_energy_eV": -0.79, "atoms_within_3.6_Å_of_the_guest_xyz": "N -2.15 -0.04 0.15; N 0.73 -1.22 1.67; N -0.94 2.02 -0.52; N -0.87 -1.51 -1.58; B -2.25 1.31 -0.50; B -2.26 -1.11 -0.93; B -0.10 -2.56 -0.89; B -0.28 2.71 0.69; B 2.57 0.32 -1.46; B -0.08 -0.90 2.85; N 2.72 1.22 -0.33; B -2.59 0.01 1.62; N -0.36 -3.07 0.46; B 1.92 2.41 -0.57; B 2.18 -1.32 1.91; B -0.31 -1.16 -2.98; B 0.40 -2.77 1.60; N 1.12 3.01 0.51; N 2.74 -1.10 -1.37; N -1.56 -0.78 2.79; B 1.77 -1.87 -2.11; N -2.27 1.38 2.29; N 2.11 0.79 -2.70; N 1.11 -3.02 -1.51"}, "highest_top": {"distance_from_the_lowest_site_Å": 7.7, "film's_bonds_changed_since_then": {"broken": {"B–N": 2}, "made": {"B–N": 3}}, "neighbours_Å": "B 2.12, B 2.13, N 2.14, N 2.19, B 2.31, N 2.44", "guest's_Bader_charge_e": 1.04, "cell's_moment_μB": 4.0, "guest's_Hirshfeld_moment_μB": 3.77, "highest_filled_level": {"over_the_film's_valence_edge_eV": 0.78, "share_on_the_guest": 0.49}, "film's_strain_energy_eV": -2.14}, "hops": [{"top_eV": 1.18, "neighbours_at_the_top_Å": "N 2.06, N 2.29, N 2.30, B 2.42", "next_site_eV": 0.19, "neighbours_there_Å": "N 2.10, N 2.26, N 2.32, N 2.32", "guest_moves_Å": 4.0, "film's_largest_move_Å": 0.2}, {"top_eV": 1.79, "neighbours_at_the_top_Å": "N 2.04, B 2.18, N 2.21, N 2.40, B 2.42", "next_site_eV": 1.06, "neighbours_there_Å": "N 2.23, B 2.24, N 2.26, B 2.45, B 2.46, N 2.47, N 2.47", "guest_moves_Å": 3.0, "film's_largest_move_Å": 1.0, "lesser_sites_passed": 3}, {"top_eV": 1.57, "neighbours_at_the_top_Å": "B 2.08, N 2.18, N 2.56, B 2.81", "next_site_eV": 0.44, "neighbours_there_Å": "N 2.20, N 2.23, B 2.28, N 2.28, N 2.68", "guest_moves_Å": 6.2, "film's_largest_move_Å": 0.3, "lesser_sites_passed": 5}, {"top_eV": 1.56, "neighbours_at_the_top_Å": "N 2.12, N 2.25", "next_site_eV": 0.75, "neighbours_there_Å": "N 2.03, B 2.20, N 2.28, N 2.44, B 2.54, N 2.67", "guest_moves_Å": 6.7, "film's_largest_move_Å": 0.4, "lesser_sites_passed": 6}, {"neighbours_at_the_top_Å": "B 2.12, B 2.13, N 2.14, N 2.19, B 2.31, N 2.44", "next_site_eV": 0.56, "neighbours_there_Å": "N 2.04, N 2.16, N 2.20", "guest_moves_Å": 3.3, "film's_largest_move_Å": 0.4}, {"top_eV": 1.5, "neighbours_at_the_top_Å": "B 2.05, N 2.19, B 2.68, B 2.70", "next_site_eV": 0.88, "neighbours_there_Å": "N 2.17, N 2.21, N 2.22, B 2.26", "guest_moves_Å": 3.7, "film's_largest_move_Å": 0.2, "lesser_sites_passed": 1}], "film's_bonds_changed_at_the_end": {"broken": {"B–N": 2}, "made": {"B–N": 2}}, "lasting_change_in_the_film_eV": -0.2}}, "cell 3": {"search": "193 pulls and 6 bands met 72 sites and 19 converged saddles, in 10,293 force calls, of which the last 3,971 gained little or nothing.", "r²SCAN": {"lowest_site": {"film's_bonds_changed": {"broken": {"B–N": 6}, "made": {"B–N": 7}}, "neighbours_Å": "N 2.06, N 2.06, N 2.08, B 2.13, N 2.20, B 2.40", "guest's_Bader_charge_e": 1.19, "cell's_moment_μB": 4.0, "guest's_Hirshfeld_moment_μB": 3.79, "highest_filled_level": {"over_the_film's_valence_edge_eV": -0.03, "share_on_the_guest": 0.29}, "lowest_empty_level": {"over_the_film's_valence_edge_eV": 1.67, "share_on_the_guest": 0.35}, "film's_strain_energy_eV": -3.11, "atoms_within_3.6_Å_of_the_guest_xyz": "N 0.31 -0.74 -1.90; N 1.81 0.33 0.94; N -1.43 -1.32 0.76; B 1.15 -0.83 1.59; N -1.29 1.77 -0.22; B -0.02 2.34 -0.51; N 0.02 -0.40 2.55; B -2.04 1.02 -1.23; B -0.59 -2.49 0.39; B -1.23 -0.99 2.22; B -0.68 -1.68 -2.11; B 1.67 -1.15 -1.93; N 0.66 2.20 -1.74; B 2.92 -0.31 0.20; B -2.80 -0.96 0.26; N 2.80 -0.44 -1.24; N -3.06 0.04 -0.70; N -0.80 -2.85 -1.07; B 2.26 1.32 1.90; B -0.27 1.81 -2.78; N -1.66 1.27 -2.61; N 1.98 -1.94 2.06; N 0.44 3.45 0.36"}, "highest_top": {"distance_from_the_lowest_site_Å": 8.6, "film's_bonds_changed_since_then": "none", "neighbours_Å": "N 2.05, B 2.06, N 2.25, B 2.29, N 2.35, N 2.36", "guest's_Bader_charge_e": 1.14, "cell's_moment_μB": 4.0, "guest's_Hirshfeld_moment_μB": 3.88, "highest_filled_level": {"over_the_film's_valence_edge_eV": -0.25, "share_on_the_guest": 0.35}, "lowest_empty_level": {"over_the_film's_valence_edge_eV": 1.3, "share_on_the_guest": 0.49}, "film's_strain_energy_eV": -3.32, "atoms_within_3.6_Å_of_the_guest_xyz": "N -0.31 -2.02 0.07; B 1.18 -1.63 0.40; N 1.45 -0.64 1.60; B 0.02 2.07 -0.97; N -0.55 2.27 0.34; N -2.28 0.60 -0.16; B 1.25 0.85 2.05; B -1.80 1.73 0.68; B -0.88 -2.08 -1.28; B -1.95 0.81 -1.61; N 1.42 2.04 -1.13; N -0.91 1.75 -2.01; N -0.26 -1.42 -2.44; N 1.79 1.98 1.40; B -0.72 -2.69 1.31; B 2.28 2.14 0.05; N -1.23 -1.90 2.42; N 2.13 -2.65 -0.10; B -3.38 -0.36 0.24; N -2.43 -0.16 -2.55"}, "hops": [{"top_eV": 1.92, "neighbours_at_the_top_Å": "N 1.99, N 2.00, B 2.07, N 2.08, B 2.28, N 2.65", "next_site_eV": 1.5, "neighbours_there_Å": "N 2.05, B 2.08, N 2.17, N 2.18, N 2.24, B 2.26", "guest_moves_Å": 3.3, "film's_largest_move_Å": 0.3, "lesser_sites_passed": 1}, {"top_eV": 1.66, "top_is": "the highest point of a pull or a band, as no saddle converged", "neighbours_at_the_top_Å": "N 2.12, B 2.12, N 2.18, N 2.32, B 2.34, N 2.37", "next_site_eV": 1.13, "neighbours_there_Å": "N 2.16, N 2.19, B 2.28, B 2.40, B 2.46, N 2.49, N 2.53, N 2.53", "guest_moves_Å": 1.4, "film's_largest_move_Å": 0.4}, {"top_eV": 1.28, "neighbours_at_the_top_Å": "N 2.06, N 2.28, B 2.45, B 2.56, N 2.66", "next_site_eV": 0.77, "neighbours_there_Å": "N 2.04, N 2.15, B 2.18, N 2.19, B 2.33, N 2.44", "guest_moves_Å": 1.6, "film's_largest_move_Å": 0.3}, {"top_eV": 2.13, "neighbours_at_the_top_Å": "N 2.05, B 2.06, N 2.25, B 2.29, N 2.35, N 2.36", "next_site_eV": 1.34, "neighbours_there_Å": "N 2.13, N 2.13, B 2.39, N 2.54", "guest_moves_Å": 5.8, "film's_largest_move_Å": 0.2, "lesser_sites_passed": 1}], "film's_bonds_changed_at_the_end": "none", "lasting_change_in_the_film_eV": 0.0}}}, "run_times": ["further relaxations at one charge, in r²SCAN at the searches' cutoff, in our DFT code, 3 runs (133 atoms): 133 to 176 s each on one H100.", "a stretch of the search for hops, in r²SCAN at the searches' cutoff, in our DFT code, 5 runs (133 atoms): 548 to 1,708 s each on one H100.", "searches for saddles and their ends with a learned potential, and not DFT, 2 runs (133 atoms): 480 to 522 s each on one shared H100.", "saddles from proposed paths, in r²SCAN at the searches' cutoff, in our DFT code (133 atoms): 277 s on one H100.", "bands that could complete a lower chain, in r²SCAN at the searches' cutoff, in our DFT code, 2 runs (133 atoms): 28 to 55 s each on one H100.", "single points in r²SCAN, with the search for lower states, in our DFT code, 12 runs (132 to 133 atoms): 56 to 492 s each on 8 vCPUs (AMD EPYC 9755).", "single points in r²SCAN, then r²SCAN+rVV10, then PBEsol, with the search for lower states, in our DFT code, 8 runs (133 atoms): 164 to 278 s each on 8 vCPUs (AMD EPYC 9755).", "single points in HSE06, then DD-PBE0, with the search for lower states, in our DFT code, 8 runs (133 atoms): 24 to 36 s each on one H100.", "relaxations of the film with the guest taken out, in r²SCAN at the searches' cutoff, in our DFT code, 4 runs (132 atoms): 246 to 344 s each on 4 vCPUs (AMD EPYC 9755)."]}